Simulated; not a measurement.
{"formula": "BiCoF5", "space_group": "C2/c", "property": "lattice thermal conductivity", "of": {"temperature_K": 300}, "method": {"name": "harmonic phonons by finite displacements in r²SCAN+U", "program": "Our DFT code for the forces and phonopy 4.13 for the interpolation, with our own scripts for the force constants and sums", "known_error": "In our tests of r²SCAN, 11 of 136 crystals with a measured structure had an imaginary mode, and in 7 crystals whose lowest mode was at 20i to 73i cm⁻¹, VASP's lay within 9 cm⁻¹ of it."}, "notes": ["Wavevectors q are in the reciprocal axes of the conventional cell.", "The vibrations are calculated without spin–orbit coupling, which can shift them with such heavy atoms.", "The remaining notes are on the crystal's structure and ground state.", "In our tests on five chlorides and bromides, the gap in r²SCAN with a U was up to 1.5 eV too narrow. We have tested no fluoride, whose gap may be several eV too narrow.", "With spin–orbit coupling a gap in r²SCAN+U is usually too narrow, so it needn't be nearer the real one than the gap without.", "r²SCAN+U can choose the wrong magnetic order, or give one to a crystal that really has none."], "values": {"conductivity_W_per_m_K": null}, "structure": {"cell": {"a": 9.206, "b": 6.757, "c": 7.74, "beta": 114.67}, "sites": [["Bi", "4e", 0, 0.4462, 0.25], ["Co", "4a", 0, 0, 0], ["F", "4e", 0, 0.0985, 0.25], ["F", "8f", 0.0083, 0.307, 0.9645], ["F", "8f", 0.2361, 0.0186, 0.6228]], "relaxed_in": "r²SCAN+U (U = 2.3 eV on Co)", "starting_structure": "a calculated one from the Alexandria database"}, "ground_state": {"method": "r²SCAN+U", "program": "our DFT code", "energy_above_hull_meV_per_atom": 65, "magnetic_order": "antiferromagnetic"}, "notes_on_the_results": {"notes": ["No conductivity was calculated, since the Boltzmann equation needs every phonon to be real.", "There are imaginary modes at 1 of the 6 wavevectors that were calculated. The lowest calculated mode is 17i cm⁻¹ at the zone-boundary point q = (1, 0, 0). It has 48% of its kinetic energy on F, 29% on Co and 23% on Bi, and moves the atoms mostly along c. F moves furthest. So the crystal would probably distort at 0 K, unless zero-point motion prevents it. Heat can make such a structure stable, which harmonic phonons can't show."]}, "run_times": {"this_property": ["Our DFT code, r²SCAN+U single point, 108 runs (spin-polarised): from 17 s (14 atoms, 4×4×4 k-mesh) to 76 s (28 atoms, 32 k-points) on 16 vCPUs, summing to 76 min.", "Our DFT code, PBEsol+U single point, 4 runs (14 atoms, spin-polarised): from 10 s (30 k-points, light settings) to 18 s (48 k-points) on 4 vCPUs (AMD EPYC), summing to 56 s.", "Our DFT code, PBEsol+U single point (14 atoms, 192 k-points, spin-polarised): 19 s on 16 vCPUs (AMD EPYC).", "Our DFT code, PBEsol+U search for the lowest filling of the orbitals, 2 runs (14 atoms, 15 k-points, spin-polarised, light settings): 9 to 63 s each on 4 vCPUs (AMD EPYC).", "Our DFT code, PBEsol+U relaxation (14 atoms, 48 k-points, spin-polarised, 6 steps): 16 s on 16 vCPUs (AMD EPYC).", "Our DFT code, PBEsol+U single point with band energies, 2 runs (14 atoms, 192 k-points, spin-polarised): 18 s (bands at 83 k-points) and 25 s (bands at 171 k-points) on 16 vCPUs (AMD EPYC).", "Our DFT code, PBEsol+U DFPT permittivity and Born charges with their ground state (14 atoms, 48 k-points, further k-points of its own for the field's response, spin-polarised): 2.5 min on 16 vCPUs (Intel Xeon).", "phonopy, phonon spectrum and thermal properties from given force constants (14 atoms): 4 s on 4 vCPUs (AMD EPYC).", "phonopy, phonon density of states from given force constants (14 atoms): 2 s on 4 vCPUs (AMD EPYC).", "Together these used 21 vCPU-hours."]}}